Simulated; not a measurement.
{"formula": "Cs3HgCl5", "space_group": "I4/mcm", "property": "electric field gradients and quadrupole couplings", "method": {"name": "r²SCAN+rVV10", "program": "dft", "known_error": "These runs use's own PAW data, which differ from the ground state's."}, "notes": ["The gradients are for atoms at rest. Vzz is the tensor's principal value of largest size. A coupling is the size of eQVzz/h, for the isotope's tabulated quadrupole moment Q (Stone, IAEA, INDC(NDS)-0833, 2021). A site's number counts its element's sites in the structure's order.", "Spin–orbit coupling is left out, which can move the gradients at and beside Hg. In our tests it moved some heavy elements' by next to nothing, and Bi's in Bi₂Se₃ by over half.", "We haven't compared a gradient at Hg with measurement, so the known error doesn't cover it.", "The remaining notes are on the crystal's structure and ground state.", "The gap of a halide in r²SCAN+rVV10 is typically 25 to 35% too narrow, by our tests."], "structure": {"cell": {"a": 9.033, "c": 15.205}, "sites": [["Cs", "4a", 0, 0, 0.25], ["Cs", "8h", 0.1543, 0.6543, 0], ["Hg", "4b", 0, 0.5, 0.25], ["Cl", "4c", 0, 0, 0], ["Cl", "16l", 0.1555, 0.6555, 0.3493]], "relaxed_in": "r²SCAN+rVV10", "starting_structure": "a calculated one from the Alexandria database"}, "values": {"sites": {"Cs1": {"Vzz_1e21_V_per_m2": -2.23, "asymmetry": 0.0, "isotope": "133Cs", "quadrupole_coupling_size_MHz": 0.185, "highest_NQR_line_MHz": 0.04}, "Cs2": {"Vzz_1e21_V_per_m2": -7.96, "asymmetry": 0.23, "isotope": "133Cs", "quadrupole_coupling_size_MHz": 0.66, "highest_NQR_line_MHz": 0.141}, "Hg": {"Vzz_1e21_V_per_m2": -3.84, "asymmetry": 0.0, "Vzz_axis": "along c", "isotope": "201Hg", "quadrupole_coupling_size_MHz": 35.9, "highest_NQR_line_MHz": 18.0}, "Cl1": {"Vzz_1e21_V_per_m2": 0.74, "asymmetry": 0.0, "isotope": "35Cl", "quadrupole_coupling_size_MHz": 1.46, "highest_NQR_line_MHz": 0.728}, "Cl2": {"Vzz_1e21_V_per_m2": 13.7, "asymmetry": 0.0, "isotope": "35Cl", "quadrupole_coupling_size_MHz": 27.1, "highest_NQR_line_MHz": 13.6}}}, "ground_state": {"method": "r²SCAN+rVV10", "program": "dft", "energy_above_hull_meV_per_atom": 9, "magnetic_order": "none"}, "run_times": {"this_property": ["r²SCAN+rVV10 single point with electric field gradients (18 atoms, 75 k-points): 39 s on 4 vCPUs (Intel Xeon)."]}}